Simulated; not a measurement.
{"formula": "HoRh2", "space_group": "Fd-3m", "property": "relaxed structure and ground state", "method": {"name": "AM05", "program": "VASP 6.6.1", "in_general": "The crystal is relaxed with density functional theory in VASP, a plane-wave PAW code, using AM05, a GGA functional, with spin. DFT starts from a learned potential's guess (PET-MAD or PET-OMat) where that lies near the starting structure, and from the starting structure too where the guess goes far. A few collinear magnetic orders are tried wherever a moment survives, and the relaxation keeps the starting symmetry unless such an order lowers it. All this is at 0 K, for perfectly ordered crystals, without zero-point energy, spin–orbit coupling, a Hubbard U or long-range dispersion forces. VASP gives the energies, forces and stresses, and our own optimiser moves the atoms and the cell, with the stress corrected for the finite cutoff.", "caveats": ["Holding 4f in the core can leave false steps in formation energy against La and Lu, which keep it in the valence. We haven't measured them in AM05. A frozen 4f shell overstates the lanthanides' contraction. In our r²SCAN tests against measured cells, insulators' volumes were typically 2% too large with Pr or Nd and 1 to 2% too small with Dy to Tm, against 0.5% too large with Y, La or Lu.", "Our PAW files hold the 4f electrons of Ho in the core, as those of a trivalent ion, so its 4f moments and levels are left out unless a method treats that shell by name."]}, "notes": ["Ho is calculated as trivalent, with its 4f electrons held in the core, so their moment and levels are left out.", "Holding 4f in the core can leave false steps in formation energy against La and Lu, which keep it in the valence. We haven't measured them in AM05. A frozen 4f shell overstates the lanthanides' contraction. In our r²SCAN tests against measured cells, insulators' volumes were typically 2% too large with Pr or Nd and 1 to 2% too small with Dy to Tm, against 0.5% too large with Y, La or Lu."], "structure": {"origin_choice": 2, "cell": {"a": 7.406}, "sites": [["Ho", "8a", 0.125, 0.125, 0.125], ["Rh", "16d", 0.5, 0.5, 0.5]], "relaxed_in": "AM05", "starting_structure": "a measured one from the Crystallography Open Database", "before_relaxation": {"space_group": "Fd-3m", "origin_choice": 2, "cell": {"a": 7.425}, "sites": [["Ho", "8a", 0.125, 0.125, 0.125], ["Rh", "16d", 0.5, 0.5, 0.5]]}}, "values": {"volume_Å3_per_atom": 16.92, "density_g_per_cm3": 12.13, "formation_energy_eV_per_atom": -0.729, "band_gap_eV": 0.0, "magnetic_order_without_4f_moments": "none"}, "measured": ["Measured at an unlisted temperature: a = 7.425 Å (Loebich and Raub, Journal of the Less-Common Metals 46, 1, 1976; COD 1522391). The relaxed volume is 0.8% smaller."], "notes_on_the_results": {"notes": ["Relaxed HoRh₂: space group Fd-3m, 6 atoms in the primitive cell, 16.92 Å³ per atom, 12.13 g/cm³", "Neighbours: Ho has 12 Rh at 3.07 Å and 4 Ho at 3.21 Å. Rh has 6 Rh at 2.62 Å and 6 Ho at 3.07 Å [icosahedron].", "Formation energy: −0.729 eV per atom, from hcp Ho (space group P6_3/mmc) and fcc Rh (space group Fm-3m).", "Magnetism: no moments. No lower state came from starting with parallel spins. Ho's 4f moment is left out, since its 4f electrons are held in the core.", "Band gap (AM05): none, so it is a metal. The density of states at the Fermi level, averaged over about 0.1 eV, is 0.49 per eV per atom."]}, "run_times": {"this_calculation": ["VASP, AM05 single point, 4 runs (6 atoms): from 17 s (6×6×6 k-mesh, light settings) to 29 s (6×6×6 k-mesh, spin-polarised, light settings) on 16 vCPUs, summing to 92 s.", "The learned potential PET-OMat, finite-difference Hessian to precondition DFT's relaxation (6 atoms): 9 s on 4 vCPUs (AMD EPYC).", "VASP, AM05 relaxation (6 atoms, 6×6×6 k-mesh, 4 steps): 74 s on 16 vCPUs (AMD EPYC).", "VASP, AM05 single point with band energies (6 atoms, 432 k-points, bands at 45 k-points): 54 s on 16 vCPUs (AMD EPYC).", "Together these used 59 vCPU-minutes."]}}